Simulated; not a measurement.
{"formula": "LaNiRhGa", "space_group": "R3m", "property": "electric field gradients and quadrupole couplings", "method": {"name": "r²SCAN", "program": "our DFT code", "known_error": "In our tests on 74 crystals, 83 quadrupole couplings of various elements lay typically 10% from the measured ones, and within 25% four times in five, though small ones can be far off."}, "notes": ["The gradients are for atoms at rest. Vzz is the tensor's principal value of largest size. A coupling is the size of eQVzz/h, for the isotope's tabulated quadrupole moment Q (Stone, IAEA, INDC(NDS)-0833, 2021).", "The gradient at Ni is less sure than the known error says. In our repeats of gradients over 0.3 × 10²¹ V/m² that passed our other checks, our DFT code's and VASP's sizes differed by over a quarter at 17 of 48 sites of Ni and 12 of 44 of Ir, against 4% of all others."], "caution": "Some of these results are doubtful; see the notes after them.", "structure": {"cell": {"a": 4.262, "c": 14.633}, "sites": [["La", "3a", 0, 0, 0], ["Ni", "3a", 0, 0, 0.1937], ["Rh", "3a", 0, 0, 0.7971], ["Ga", "3a", 0, 0, 0.498]], "relaxed_in": "r²SCAN", "starting_structure": "a calculated one from the Alexandria database"}, "values": {"sites": {"La": {"Vzz_1e21_V_per_m2": -13.9, "asymmetry": 0.0, "isotope": "139La", "quadrupole_coupling_size_MHz": 69.4, "highest_NQR_line_MHz": 14.9}, "Ni": {"Vzz_1e21_V_per_m2": 4.72, "asymmetry": 0.0, "isotope": "61Ni", "quadrupole_coupling_size_MHz": 18.5, "highest_NQR_line_MHz": 9.25}, "Rh": {"Vzz_1e21_V_per_m2": 10.8, "asymmetry": 0.0}, "Ga": {"Vzz_1e21_V_per_m2": 10.9, "asymmetry": 0.0, "Vzz_axis": "along c", "isotope": "69Ga", "quadrupole_coupling_size_MHz": 45.0, "highest_NQR_line_MHz": 22.5}}}, "ground_state": {"method": "r²SCAN", "program": "our DFT code", "energy_above_hull_meV_per_atom": 49, "magnetic_order": "none"}, "notes_on_the_results": {"notes": ["By Löwdin's projections, Ga's p orbital along the axis of Vzz holds 0.73 electrons, and the two across it 0.86 each on average. These counts move charge from anions to cations, so they compare only between sites with like neighbours, and to about 0.03 electron. In our tests an imbalance of under 0.2 electron followed the gradient poorly.", "At La, Ni and Rh, a coarser mesh of k-points may change the gradient by up to a quarter, or by 0.04 × 10²¹ V/m² where it is small."]}, "run_times": {"this_property": ["Our DFT code, r²SCAN single point with electric field gradients (4 atoms, 15,680 k-points): 54 s on 16 vCPUs (AMD EPYC).", "Our DFT code, r²SCAN single point with electric field gradients (4 atoms, 5,600 k-points): 71 s on 4 vCPUs (AMD EPYC).", "Our DFT code, r²SCAN single point (4 atoms, 3,125 k-points): 46 s on 4 vCPUs (AMD EPYC).", "Together these used 22 vCPU-minutes."]}}